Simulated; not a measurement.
{"fragment": "PH2", "formula": "PH2", "face": "Mo₃Si(110)", "about": "Part of a network of reactions for the thermal atomic layer deposition of Mo3Si on itself. The slab was cut from the crystal at rev-vdW-DF2's lattice (a = 4.891 Å), and is 6.7 Å thick, with its lowest 44% of atoms held and Si outermost. In rev-vdW-DF2 it had the lowest surface energy of 15 endings of 5 low-index faces that aren't polar, each in its smallest cell, at chemical potentials midway between those of the film's equilibria with its two neighbouring solids. In rev-vdW-DF2's tests of this slab with Cl, CO and an adatom, a finer k-mesh than the energies' moved an energy of adsorption by up to 0.008 eV (0.5%), a wider cell (where the site was the same) by 0.005 eV (0.3%), and more held layers by 0.05 eV (3.1%), where the percentages are of those energies' mean size.", "method": "Plane-wave PAW DFT. rev-vdW-DF2 made the structures and vibrations, from starts that learned potentials proposed, and r²SCAN+rVV10, optB88-vdW and RPBE are single points on those structures. optB88-vdW is close kin to rev-vdW-DF2, so their agreement shows little, and RPBE has no dispersion, so it binds large fragments too weakly. A star marks what is adsorbed. Each fragment is alone in its cell on a clean face, where a film that grows is crowded and rough. Energies are electronic, with no zero-point energy unless they say so. The slab is Mo48Si24, with its lowest 32 atoms held, in a cell of 1.35 nm² by 22.5 Å, with a dipole correction. Its k-mesh is 2×2 shifted for structures and 3×3 shifted for energies, which are extrapolated from a Gaussian smearing of 0.2 eV. Each energy had a search for lower electronic states. rev-vdW-DF2's also tested for a magnet, and the other methods have spin only where it found one. Free molecules and solids were relaxed in rev-vdW-DF2 too, in cells and meshes of their own, and each method has one cutoff for them and the slab. Atoms count as bonded within 1.22 times the sum of their covalent radii plus 0.1 Å, and hollows of different stacking aren't told apart. Wavenumbers are with the slab held still, so by the reduced mass the stretch of a bond to one of its atoms is too low, by up to about half where that atom is much the lighter.", "search": "The learned potential PET-MAD relaxed 32 starts, which were made by docking it at random sites. It then tried 16 changes to the lowest. Another learned potential relaxed 96 more starts. DFT relaxed 4 of the proposed structures.", "known_errors": ["Against 9 binding energies of H, O and small molecules on Ru, Rh and Ir, derived from measurements, the mean absolute error was 0.33 eV (29% of the mean size) in rev-vdW-DF2, 0.49 (43%) in r²SCAN+rVV10, 0.33 (29%) in optB88-vdW and 0.29 (25%) in RPBE. In rev-vdW-DF2, all of them were too strong. RPBE's error is mostly that of NH₃ and two alkanes, which it binds too weakly or not at all. In rev-vdW-DF2, 7 differences between them of over 0.2 eV (0.61 on average) were 25% off, and 100% had the right sign. So rev-vdW-DF2 missed our pass mark (0.2 eV and 25%, with differences under 50% off and 85% right in sign). Trends between faces are barely tested. No measured case had a halogen, a precursor or a large ligand, or was on Mo or a compound.", "A random 75 early fragments were searched again, about three times as hard and from another seed. In rev-vdW-DF2 that found a state over 0.1 eV lower (3% of a mean formation energy) in 6 of them, by at most 0.8 eV. The larger ones among them had had about 50 to 65 starts on PET-MAD, where later ones have 112."], "first_starts_that_became_something_else_on_PET-MAD": {"PH* + H*": 7, "2 H* + P*": 1}, "formation_energy_eV": {"reaction": "PH3(g) → PH2* + 0.5 H2(g)", "rev-vdW-DF2": -1.08, "r²SCAN+rVV10": -1.08, "optB88-vdW": -1.02, "RPBE": -0.61, "range": "0.47 eV, 50% of their mean size (0.06 eV without RPBE)", "signs": "agree"}, "in_rev-vdW-DF2": {"bonded": "P to 2 Mo and 2 Si", "bonds_to_the_slab_Å": {"P1–Mo(s)": [2.51, 2.51], "P1–Si(s)": [2.71, 2.71]}, "own_bonds_Å": {"P1–H2": 1.44, "P1–H3": 1.44}, "bader_charge_e": -0.37, "bader_charges_e": {"P1": 0.52, "H2": -0.45, "H3": -0.45}, "work_function_eV": {"clean": 4.7, "with_it": 4.63}, "d_band_centre_of_the_bonded_atoms_when_clean_eV": -0.28, "largest_move_of_a_slab_atom_Å": 0.15, "wavenumbers_cm-1": "163 191 292 517 540 544 1056 2210 2221", "poses_and_their_eV_above_it_on_the_structures_mesh": [["P to 2 Mo and 2 Si", 0.0], ["P to 1 Mo and 1 Si", 0.01], ["P to 1 Mo and 1 Si", 0.03], ["P to 2 Mo and 1 Si; H to 1 Mo", 0.23]], "structure_Å": "P1 0.00 0.00 1.56; H2 0.20 -1.07 2.50; H3 -0.20 1.07 2.50; Mo(s) -1.50 -0.12 -0.45; Mo(s) 1.50 0.12 -0.45; Si(s) 0.04 -2.18 -0.05; Si(s) -0.04 2.18 -0.05"}, "run_times": ["a search for a fragment's poses with the learned potential PET-MAD (75 atoms): 119 s on 16 vCPUs (AMD EPYC).", "relaxations with a learned potential, and not DFT (75 atoms): 15 s on one shared H100.", "rev-vdW-DF2 relaxation of a slab, 5 runs (72 to 75 atoms): 31 to 88 s each on 16 vCPUs (AMD EPYC).", "rev-vdW-DF2 single point on a slab, with a search for lower electronic states, 4 runs (72 to 75 atoms): 19 to 460 s each on 16 vCPUs (AMD EPYC).", "r²SCAN+rVV10 single point on a slab, with a search for lower electronic states, 2 runs (72 to 75 atoms): 95 to 145 s each on 16 vCPUs (AMD EPYC).", "optB88-vdW single point on a slab, with a search for lower electronic states, 2 runs (72 to 75 atoms): 30 to 58 s each on 16 vCPUs (AMD EPYC).", "RPBE single point on a slab, with a search for lower electronic states, 2 runs (72 to 75 atoms): 39 to 50 s each on 16 vCPUs (AMD EPYC).", "rev-vdW-DF2 force constants of an adsorbate by finite differences in the DFT code (75 atoms): 287 s on 16 vCPUs (AMD EPYC)."]}